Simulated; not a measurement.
{"formula": "RbNaInCl3", "space_group": "P2_1/m", "property": "electric field gradients and quadrupole couplings", "method": {"name": "r²SCAN+rVV10", "program": "dft", "known_error": "In our tests on 74 crystals, 83 quadrupole couplings of various elements lay typically 10% from the measured ones, and within 25% four times in five, though small ones can be far off."}, "notes": ["The gradients are for atoms at rest. Vzz is the tensor's principal value of largest size. A coupling is the size of eQVzz/h, for the isotope's tabulated quadrupole moment Q (Stone, IAEA, INDC(NDS)-0833, 2021). A site's number counts its element's sites in the structure's order.", "Spin–orbit coupling is left out, which can move the gradients at and beside In. In our tests it moved some heavy elements' by next to nothing, and Bi's in Bi₂Se₃ by over half.", "The remaining notes are on the crystal's structure and ground state.", "The gap of a halide in r²SCAN+rVV10 is typically 25 to 35% too narrow, by our tests."], "values": {"sites": {"Rb": {"Vzz_1e21_V_per_m2": 1.0, "asymmetry": 0.22, "isotope": "87Rb", "quadrupole_coupling_size_MHz": 3.22, "highest_NQR_line_MHz": 1.62}, "Na": {"Vzz_1e21_V_per_m2": 0.76, "asymmetry": 0.64, "isotope": "23Na", "quadrupole_coupling_size_MHz": 1.91, "highest_NQR_line_MHz": 1.02}, "In": {"Vzz_1e21_V_per_m2": -10.4, "asymmetry": 0.02, "isotope": "115In", "quadrupole_coupling_size_MHz": 194, "highest_NQR_line_MHz": 32.3}, "Cl1": {"Vzz_1e21_V_per_m2": -1.53, "asymmetry": 0.54, "Vzz_axis": "at 28° to its shortest bond (to Na)", "isotope": "35Cl", "quadrupole_coupling_size_MHz": 3.02, "highest_NQR_line_MHz": 1.58}, "Cl2": {"Vzz_1e21_V_per_m2": 3.81, "asymmetry": 0.07, "Vzz_axis": "towards a neighbouring In", "isotope": "35Cl", "quadrupole_coupling_size_MHz": 7.53, "highest_NQR_line_MHz": 3.77}, "Cl3": {"Vzz_1e21_V_per_m2": -1.23, "asymmetry": 0.68, "Vzz_axis": "towards a neighbouring Na", "isotope": "35Cl", "quadrupole_coupling_size_MHz": 2.44, "highest_NQR_line_MHz": 1.31}}}, "structure": {"cell": {"a": 9.127, "b": 4.294, "c": 10.066, "beta": 93.13}, "sites": [["Rb", "2e", 0.1391, 0.25, 0.1803], ["Na", "2e", 0.1425, 0.25, 0.589], ["In", "2e", 0.6139, 0.25, 0.1765], ["Cl", "2e", 0.139, 0.25, 0.8547], ["Cl", "2e", 0.6161, 0.25, 0.9076], ["Cl", "2e", 0.841, 0.25, 0.5649]], "relaxed_in": "r²SCAN+rVV10", "starting_structure": "a calculated one from the Alexandria database"}, "ground_state": {"method": "r²SCAN+rVV10", "program": "dft", "energy_above_hull_meV_per_atom": 111, "magnetic_order": "none"}, "notes_on_the_results": {"notes": ["By Löwdin's projections, Cl1's p orbital along the axis of Vzz holds 1.92 electrons, and the two across it 1.87 each on average; Cl2's p orbital along the axis of Vzz holds 1.77 electrons, and the two across it 1.87 each on average; Cl3's p orbital along the axis of Vzz holds 1.94 electrons, and the two across it 1.92 each on average. These counts move charge from anions to cations, so they compare only between sites with like neighbours, and to about 0.03 electron. In our tests an imbalance of under 0.2 electron followed the gradient poorly."]}, "run_times": {"this_property": ["r²SCAN+rVV10 single point with electric field gradients (12 atoms, 108 k-points): 21 s on 16 vCPUs (Intel Xeon).", "r²SCAN+rVV10 single point (12 atoms, 108 k-points): 13 s on 16 vCPUs (Intel Xeon).", "Together these used 9.1 vCPU-minutes."]}}